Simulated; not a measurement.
{"material": "amorphous Ge₄₂S₂₄Te₂₂Se₁₂", "family": "infrared chalcogenide glasses", "design": {"base": "Ge", "second": "S", "second_percent": 24, "third": "Se", "third_percent": 12, "fourth": "Te", "fourth_percent": 22}, "nominal_atomic_percent": {"Ge": 42.0, "S": 24.0, "Se": 12.0, "Te": 22.0}, "method": "One cell of this glass, which learned potentials quenched from the melt and DFT then relaxed. One cell's values scatter about the glass's. The melts were cooled under a load, which was chosen to bring six trial glasses near their measured densities. So fast a quench leaves more disorder than a real glass has, and the composition may really crystallise or unmix. VASP then calculated the cells in r²SCAN+rVV10 at one k-point, without spin. A cell counts as relaxed if no force is over 0.15 eV/Å. A learned potential proposes how the ions follow a strain or a field, and directions in which it slides are pinned. That can leave one cell's modulus a fifth too high. The moduli are Voigt's averages, an upper bound. Neighbours are counted within 0.4 Å of the sum of their covalent radii but not across four-membered rings, and their means are over the atoms. The mean bond length averages each kind of bond's median. The formation energy is from the elements' crystals and molecules, whose runs had their own cutoff and k-meshes, with no correction. The electrons' responses are plain r²SCAN's. The spectrum is of independent electrons on a finer mesh, with the empty bands raised by HSE06's shift. Tauc's line is fitted where α is 100,000 to 400,000 per cm. The index is at 1550 nm, from that spectrum alone. The index leaves out the defects' absorption, below the Tauc gap or under 0.25 eV in r²SCAN. A nearly gapless cell's index can be a fifth from the others'.", "check_against_measurements": {"summary": "Against measurements on chalcogenide films and glasses, this method's mean error, and its root-mean-square error in a change, were: density 3% low and 4% (32 cases, and 1 with no value); Young's modulus 14% low and 20% (32 cases); index 7% high and 11% (18 cases); dielectric constant κ 4% high and 24% (8 cases, and 2 with no value); Tauc gap 22% low and 29% (27 cases). Over amorphous materials of all sorts, they were 1% high and 2% for 50 bond lengths, and 1% high and 13% for 53 coordination numbers. Between like materials the Tauc gap did no better than predicting no change. There were too few cases to judge dielectric constant κ. No formation energy or thermal conductivity was compared.", "properties": {"density": {"bar": "met", "least_change_taken_as_resolved": "10%"}, "Young's modulus": {"bar": "missed, with an error in a change of 20%, against a bar of 13% and 44% for predicting no change", "least_change_taken_as_resolved": "22%"}, "refractive index": {"bar": "missed, with an error in a change of 11%, against a bar of 3.5% and 22% for predicting no change", "least_change_taken_as_resolved": "13%"}, "mean bond length": {"bar": "missed, with an error in a change of 2.7% among films, against a bar of 2% and 22% for predicting no change", "least_change_taken_as_resolved": "4%"}, "mean coordination number": {"bar": "missed, with an error in a change of 13% (15% among films), against a bar of 10% and 69% for predicting no change", "least_change_taken_as_resolved": "17%"}}, "failed": {"Tauc gap, between like materials": "an error in a change of 29%, against a bar of 9% and 24% for predicting no change"}}, "atoms_in_the_cell": {"Ge": 42, "S": 24, "Se": 12, "Te": 22}, "density_g_per_cm3": 4.356, "youngs_modulus_gpa": 23.25, "mean_coordination": 2.84, "mean_bond_length_angstrom": 2.454, "formation_energy_ev_per_atom": -0.102, "static_dielectric_constant": 17.07, "refractive_index": 3.238, "tauc_gap_ev": 0.891, "bulk_modulus_gpa": 17.36, "shear_modulus_gpa": 9.105, "electronic_dielectric_constant": 9.333, "hse06_gap_between_levels_at_gamma_ev": 1.162, "failures": [], "structure_from_the_learned_potential": {"cubic_cell_side_angstrom": 14.128, "positions_angstrom": {"Ge": [[7.753, 12.649, 6.689], [5.362, 13.771, 12.983], [1.01, 2.741, 5.438], [3.701, 13.165, 5.46], [8.402, 6.106, 7.368], [6.473, 4.648, 4.959], [10.168, 11.556, 2.348], [1.551, 0.01, 2.542], [0.329, 6.509, 6.587], [13.289, 1.071, 11.715], [4.81, 11.932, 8.883], [7.109, 12.704, 4.32], [4.777, 10.901, 11.184], [4.551, 6.624, 11.691], [7.956, 11.985, 12.268], [13.973, 1.526, 14.032], [8.524, 5.049, 3.05], [2.875, 8.202, 8.445], [8.031, 1.802, 4.968], [11.194, 7.743, 6.359], [5.78, 4.757, 0.849], [11.62, 6.431, 11.741], [11.482, 9.391, 10.574], [13.583, 3.695, 2.908], [4.26, 3.287, 12.213], [12.312, 12.462, 9.119], [11.237, 11.169, 5.689], [10.834, 5.421, 0.86], [10.74, 8.15, 2.463], [1.654, 2.555, 9.273], [6.852, 9.923, 0.378], [10.096, 13.192, 6.402], [4.338, 0.151, 7.788], [10.98, 7.771, 8.788], [10.644, 12.557, 12.972], [7.762, 5.44, 10.87], [4.22, 12.015, 1.681], [3.846, 8.699, 3.004], [2.837, 4.08, 6.422], [12.485, 0.045, 1.183], [2.217, 5.432, 3.101], [5.733, 3.788, 9.029]], "S": [[8.713, 7.743, 8.86], [11.525, 5.776, 9.594], [6.903, 12.332, 0.246], [6.646, 13.395, 11.046], [9.98, 0.471, 4.71], [9.045, 6.737, 1.371], [4.477, 9.78, 0.954], [1.87, 0.665, 0.434], [10.61, 11.429, 10.286], [0.613, 7.555, 8.526], [2.971, 5.091, 11.902], [12.053, 11.387, 3.618], [6.676, 9.9, 11.969], [7.604, 3.66, 1.403], [10.111, 5.805, 5.955], [8.199, 11.045, 3.265], [10.294, 8.219, 12.08], [6.395, 3.347, 11.413], [4.86, 3.306, 5.975], [3.689, 12.125, 12.662], [12.392, 6.867, 1.308], [6.526, 6.559, 6.299], [6.802, 0.567, 3.438], [2.727, 4.433, 8.652]], "Se": [[9.666, 9.392, 5.667], [4.222, 3.039, 0.43], [8.312, 4.075, 8.651], [6.209, 6.584, 13.423], [14.052, 3.802, 0.468], [2.561, 6.388, 5.578], [3.336, 0.811, 3.83], [5.706, 6.353, 9.614], [5.044, 11.51, 4.169], [10.62, 4.584, 12.784], [13.18, 7.902, 5.076], [10.286, 9.914, 0.704]], "Te": [[13.87, 9.645, 11.556], [10.755, 3.434, 2.522], [1.638, 7.698, 1.908], [10.744, 0.946, 11.95], [1.181, 0.878, 7.354], [11.258, 0.458, 8.179], [3.164, 1.268, 11.031], [9.892, 13.918, 1.238], [14.095, 6.98, 12.288], [13.063, 10.614, 7.444], [13.393, 0.859, 3.532], [0.25, 13.078, 10.562], [2.391, 10.918, 8.323], [1.531, 11.532, 2.482], [7.047, 0.829, 7.493], [13.596, 3.28, 10.421], [5.023, 6.06, 3.015], [3.079, 8.743, 11.257], [1.712, 11.445, 5.376], [6.801, 10.577, 7.844], [13.313, 4.213, 6.733], [13.219, 12.063, 14.125]]}}, "structure_relaxed_by_dft": {"cubic_cell_side_angstrom": 14.24, "positions_angstrom": {"Ge": [[7.809, 12.697, 6.737], [5.345, 13.836, 13.152], [1.08, 2.568, 5.6], [3.798, 13.37, 5.514], [8.45, 6.081, 7.416], [6.531, 4.548, 4.953], [10.228, 11.73, 2.357], [1.562, 0.128, 2.61], [0.361, 6.458, 6.568], [13.335, 1.033, 11.834], [4.827, 12.075, 8.945], [7.183, 12.9, 4.365], [4.859, 11.009, 11.249], [4.577, 6.738, 11.775], [8.029, 12.115, 12.485], [14.013, 1.505, 14.156], [8.537, 5.266, 3.016], [2.894, 8.364, 8.35], [8.15, 1.82, 5.168], [11.263, 7.68, 6.359], [5.819, 4.871, 0.85], [11.637, 6.399, 11.752], [11.527, 9.382, 10.614], [13.805, 3.858, 2.815], [4.313, 3.382, 12.343], [12.39, 12.438, 9.176], [11.307, 11.171, 5.682], [10.941, 5.555, 0.802], [10.943, 8.295, 2.354], [1.703, 2.589, 9.451], [6.779, 10.011, 0.437], [10.17, 13.2, 6.413], [4.468, 0.265, 7.851], [11.074, 7.763, 8.798], [10.864, 12.539, 13.098], [7.829, 5.579, 10.935], [4.275, 12.189, 1.743], [3.77, 8.759, 3.041], [2.893, 3.998, 6.52], [12.64, 0.024, 1.285], [2.312, 5.339, 3.087], [5.758, 3.81, 9.196]], "S": [[8.773, 7.772, 8.845], [11.524, 5.727, 9.604], [6.834, 12.427, 0.349], [6.758, 13.558, 11.277], [10.08, 0.457, 4.781], [9.17, 6.901, 1.314], [4.385, 9.924, 1.037], [1.857, 0.734, 0.48], [10.635, 11.402, 10.254], [0.648, 7.605, 8.452], [3.015, 5.182, 12.019], [12.124, 11.487, 3.607], [6.704, 9.988, 12.16], [7.69, 3.831, 1.348], [10.161, 5.728, 6.007], [8.284, 11.216, 3.335], [10.33, 8.201, 12.125], [6.446, 3.443, 11.553], [4.938, 3.226, 6.084], [3.695, 12.192, 12.711], [12.514, 7.049, 1.034], [6.591, 6.483, 6.313], [6.887, 0.682, 3.551], [2.718, 4.469, 8.741]], "Se": [[9.756, 9.35, 5.616], [4.268, 3.131, 0.448], [8.341, 4.104, 8.801], [6.194, 6.739, 13.556], [14.133, 3.829, 0.376], [2.589, 6.287, 5.562], [3.373, 0.915, 3.896], [5.729, 6.407, 9.689], [5.102, 11.709, 4.188], [10.682, 4.567, 12.892], [13.249, 7.794, 5.054], [10.235, 10.083, 0.685]], "Te": [[13.889, 9.651, 11.63], [10.923, 3.756, 2.683], [1.668, 7.589, 1.883], [10.785, 0.88, 11.991], [1.25, 0.793, 7.613], [11.327, 0.324, 8.24], [3.237, 1.328, 11.191], [10.035, 14.056, 1.121], [14.169, 6.878, 12.046], [13.14, 10.606, 7.443], [13.536, 1.084, 3.599], [0.155, 13.103, 10.744], [2.38, 11.08, 8.546], [1.557, 11.76, 2.654], [7.213, 0.77, 7.658], [13.751, 3.304, 10.608], [5.134, 6.149, 3.066], [3.126, 8.845, 11.171], [1.737, 11.743, 5.518], [6.781, 10.652, 7.885], [13.441, 4.171, 6.722], [13.444, 12.129, 0.145]]}}, "run_times": ["melt and quench on a learned NEP in LAMMPS, and an anneal on PET-MAD-S 1.6, 6 runs (100 atoms): 1,252 to 1,413 s each on 4 vCPUs (AMD EPYC).", "r²SCAN+rVV10 relaxation in VASP, 6 runs (100 atoms): 732 to 1,081 s each on 16 vCPUs (AMD EPYC).", "r²SCAN response to a field in VASP, 3 runs (100 atoms): 1,809 to 3,783 s each on 16 vCPUs (AMD EPYC).", "r²SCAN+rVV10 force constants in VASP, 3 runs (100 atoms): 443 to 677 s each on 16 vCPUs (AMD EPYC).", "r²SCAN+rVV10 elastic constants in VASP, 6 runs (100 atoms): 892 to 2,483 s each on 16 vCPUs (AMD EPYC).", "HSE06 levels in VASP, 4 runs (100 atoms): 186 to 199 s each on 16 vCPUs (AMD EPYC).", "r²SCAN optical spectrum in VASP, 4 runs (100 atoms): 393 to 647 s each on 16 vCPUs (AMD EPYC).", "r²SCAN response to a field in VASP, with no result: 9,086 s on 16 vCPUs (AMD EPYC)."]}